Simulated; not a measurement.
{"formula": "K2ZnSn2Se6", "space_group": "P4/ncc", "property": "a calculation that gave no result", "of": "the gap in HSE06 with spin–orbit coupling, also where it is narrow", "method": {"name": "HSE06 with spin–orbit coupling, starting from the crystal as relaxed in r²SCAN+rVV10", "program": "dft", "in_general": "HSE06 is made self-consistent with spin–orbit coupling, on the ground state's structure, without temperature or zero-point motion. On 19 semiconductors relaxed in r²SCAN, five with Pb or Bi, it missed measured gaps by 0.16 eV on average. Those of the diamond and zinc-blende types were 0.1 to 0.4 eV too narrow, and inverted ones too narrow or closed. In halide perovskites, tested apart, gaps were at least 0.5 eV too narrow. The DFT code gives the levels, and our own scripts find the band edges among them, starting from where r²SCAN has them with the coupling and HSE06 without it."}, "notes": ["Its times may leave out other runs that it had begun."], "structure": {"origin_choice": 2, "cell": {"a": 8.144, "c": 19.582}, "sites": [["K", "4c", 0.25, 0.25, 0.0242], ["K", "4c", 0.25, 0.25, 0.324], ["Zn", "4b", 0.75, 0.25, 0], ["Sn", "8e", 0.75, 0.25, 0.1613], ["Se", "8f", 0.0838, 0.9162, 0.25], ["Se", "16g", 0.0701, 0.5924, 0.0806]], "relaxed_in": "r²SCAN+rVV10", "starting_structure": "a measured one from the Crystallography Open Database"}, "notes_on_the_results": {"notes": ["For this cell, the hybrid's levels with spin–orbit coupling need more than 48 GiB of memory, and no run with more gave a result here."]}, "run_times": {"this_calculation": ["HSE06 single point with band energies (44 atoms, 4 k-points, bands at 5 k-points): 2.2 min on 32 vCPUs (Intel Xeon).", "r²SCAN+SOC single point with band energies (44 atoms, 9 k-points, with a search for the band edges over many further k-points): 3.4 min on 16 vCPUs (Intel Xeon).", "The DFT code, check of an input that wasn't run, unfinished, 2 runs: 6 to 22 s each on 32 vCPUs.", "Together these used 2.3 vCPU-hours."]}}